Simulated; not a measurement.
{"formula": "NbVIr2", "space_group": "P4/mmm", "property": "magnetic ground state among collinear orders", "method": {"name": "r²SCAN", "program": "dft", "known_error": "On metals of V to Ni other than oxides and halides in our tests, it told rightly whether a magnet has a net moment or is an antiferromagnet in 82 of 96, made strong magnets' net moments 14% too large on average, and gave moments to 13 of 22 that have no magnetic order. Its competing phases and elements may have used any of our builds. Put on one zero, their energies agreed within 0.13 meV per atom in nine of ten, but about one magnetic run in fifty ended in another state."}, "notes": ["The moments are spins alone, and a site's is that within a sphere whose radius is about 0.4 of its atom's shortest bond.", "The values with spin–orbit coupling rest on a further run, with no atom moved and the spins started along c. All the others leave it out.", "Plain r²SCAN's moments in the antiferromagnetic metals that we tested were about right where the measured ones are large, but 1 to 2 μB too high where those are about 2 μB or less. Plain r²SCAN also gives moments, small or large, to many metals that have no magnetic order."], "caution": "Some of these results are doubtful; see the notes after them.", "values": {"magnetic_order": "antiferromagnetic", "kind_of_order_is_decided_in_this_method": true, "net_moment_μB_per_formula_unit": 0.0, "site_moments_μB": {"V": [1.36, -1.36]}, "with_spin_orbit": {"sizes_of_spin_moments_μB": {"V": 1.36}}, "without_it_on_the_same_k_points": {"sizes_of_spin_moments_μB": {"V": 1.37}}, "list_of_orders": [{"order": "the ground state's order (spins opposed in all of the V–V pairs at 3.75 Å and half at 3.98 Å)", "energy_meV_per_magnetic_atom": -79}, {"order": "spins opposed in none of the V–V pairs at 3.75 Å and half at 3.98 Å", "energy_meV_per_magnetic_atom": -67}, {"order": "parallel spins (1.1 μB on V)", "energy_meV_per_magnetic_atom": 0}, {"order": "spins opposed in all of the V–V pairs at 3.75 Å and all at 3.98 Å", "energy_meV_per_magnetic_atom": 10.5}]}, "structure": {"cell": {"a": 3.988, "c": 3.753}, "sites": [["Nb", "1a", 0, 0, 0], ["V", "1c", 0.5, 0.5, 0], ["Ir", "2e", 0, 0.5, 0.5]], "relaxed_in": "r²SCAN", "starting_structure": "a calculated one from the Alexandria database"}, "ground_state": {"method": "r²SCAN", "program": "dft", "energy_above_hull_meV_per_atom": 30}, "notes_on_the_results": {"notes": ["By their coarse meshes of k-points, the list's energies can be several meV off.", "Spins are opposed in all of the V–V pairs at 3.75 Å and in half at 3.99 Å. The spins form alternating (101) layers, 2.7 Å apart.", "This is the lowest state found from seven collinear starts. The list's distances and energies, per V, are from rougher runs with fewer k-points, on the structure relaxed from parallel spins. With the two compared states relaxed and with the full k-points, this state lies 81 meV per V below parallel spins. The list leaves out further states, from +20 up.", "In its magnetic order, a distortion strains the crystal by up to 0.4%, which is averaged out in the structure that is given."]}}